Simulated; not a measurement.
{"material": "amorphous Si₄₅Te₅₅", "nominal_atomic_percent": {"Si": 45.0, "Te": 55.0}, "how_its_cells_were_made": "A learned potential (a NEP) cooled 6 melts of about 100 atoms (starting temperature 1200 K) at 0.7 K/ps, under 0.3 GPa, and another, PET-MAD, annealed them. VASP, in r²SCAN+rVV10 without spin, then relaxed each glass's atoms and volume at 0 K. The melts were cooled under a load, which was chosen to bring six trial glasses near their measured densities. So fast a quench leaves more disorder than a real glass has, and the composition may really crystallise or unmix.", "cell": "Number 5 of 6. One cell's values scatter about the glass's.", "atoms_in_the_cell": {"Si": 45, "Te": 55}, "structure": {"method": "A learned potential's quench, last relaxed in r²SCAN+rVV10 by our DFT code.", "cubic_cell_side_angstrom": 14.859, "positions_angstrom": {"Si": [[11.86, 3.2, 3.21], [6.56, 11.46, 4.0], [10.44, 6.48, 8.13], [11.54, 14.48, 6.11], [0.68, 6.82, 12.62], [5.09, 3.7, 10.62], [9.37, 13.49, 6.27], [13.86, 5.24, 0.48], [5.3, 9.95, 5.28], [1.68, 14.28, 6.51], [5.99, 10.0, 7.48], [8.84, 3.98, 11.06], [2.94, 10.47, 5.23], [1.1, 10.42, 12.21], [3.77, 7.14, 6.39], [1.99, 2.79, 0.7], [14.44, 1.66, 13.12], [13.08, 13.45, 7.64], [1.88, 4.84, 12.29], [9.5, 12.5, 8.41], [13.65, 1.97, 2.22], [11.73, 11.2, 1.52], [1.48, 7.92, 14.53], [12.68, 14.68, 1.95], [4.18, 9.44, 1.8], [12.29, 3.57, 5.54], [7.96, 9.17, 8.39], [6.86, 5.25, 10.74], [1.94, 11.99, 6.85], [9.28, 4.41, 13.28], [5.75, 4.43, 7.11], [5.47, 7.68, 4.86], [5.53, 13.99, 6.41], [6.75, 1.76, 13.13], [8.27, 7.08, 7.42], [6.48, 6.13, 8.56], [0.57, 2.06, 3.82], [10.38, 12.59, 2.87], [7.16, 7.18, 12.07], [14.55, 2.96, 0.27], [9.91, 10.26, 7.97], [3.69, 8.83, 14.42], [5.52, 12.21, 8.03], [8.87, 11.9, 4.6], [7.65, 6.79, 5.11]], "Te": [[12.05, 1.25, 12.34], [1.07, 14.39, 13.2], [3.32, 4.69, 6.5], [0.61, 2.98, 11.22], [13.15, 6.24, 13.13], [2.56, 0.39, 0.64], [7.28, 9.42, 10.88], [11.55, 13.32, 9.7], [10.31, 9.98, 5.47], [0.12, 12.28, 10.96], [10.91, 4.52, 9.7], [12.58, 13.23, 4.1], [9.63, 1.97, 3.34], [2.27, 10.79, 2.77], [5.05, 13.5, 3.99], [4.48, 1.71, 12.06], [11.14, 1.95, 7.13], [3.63, 10.64, 12.66], [13.15, 9.88, 2.97], [7.15, 3.85, 14.5], [3.19, 5.31, 10.2], [0.09, 10.02, 14.49], [6.47, 10.57, 1.66], [11.55, 8.64, 9.03], [3.31, 4.58, 14.34], [2.59, 3.36, 3.06], [12.1, 6.02, 6.26], [4.63, 8.05, 8.7], [9.62, 13.24, 12.81], [11.22, 3.1, 14.3], [7.69, 0.5, 6.35], [5.92, 7.54, 14.26], [6.69, 14.82, 0.05], [8.94, 7.3, 3.15], [10.21, 9.78, 0.13], [3.72, 0.79, 7.15], [1.66, 8.36, 5.91], [14.79, 3.51, 5.78], [3.18, 12.03, 9.12], [10.15, 14.84, 1.42], [6.22, 2.52, 8.65], [0.64, 6.72, 1.73], [1.06, 14.45, 4.09], [13.14, 12.98, 0.17], [7.33, 12.98, 9.7], [0.75, 8.38, 10.67], [4.37, 7.06, 2.71], [9.48, 6.91, 13.12], [14.34, 11.26, 6.99], [6.91, 12.7, 13.22], [0.02, 0.25, 8.24], [10.91, 10.82, 12.57], [8.51, 1.45, 11.29], [7.23, 4.27, 5.1], [11.75, 5.43, 1.97]]}}, "density": {"method": "The volume that VASP's r²SCAN+rVV10 gave after the learned potential's quench.", "known_error": "It was about 4% under the measured density in 32 chalcogenide glasses and films.", "g_per_cm3": 4.19}, "thermal_conductivity": {"method": "Calculated by the harmonic theory of Allen and Feldman, in r²SCAN+rVV10 without spin, by our plane-wave PAW DFT code. That relaxed the cell's atoms again at its volume, to 0.003 eV/Å, and found its force constants by perturbation theory, at 300 eV and Γ. They were interpolated to 4×4×4 wavevectors, with the long-ranged forces of the Born charges. A mode's diffusivity sums its couplings to the others by the heat flux, and we gave that sum's delta function a Gaussian's standard deviation of 0.4 meV, which is four spacings of the lower half of the modes. The modes have Bose–Einstein statistics, and the structure is frozen at every temperature. Anharmonicity, the long free paths of sound waves, any electrons' heat and a film's interfaces are left out.", "known_error": "It usually reads low, and it failed its check on changes. For about 35 chalcogenide glasses and films at room temperature, it gave a median of about 0.75 of the measured value, and 0.6 to 1.15 for eight in ten. Most bulk selenides read about 0.7, as did Ge₂Sb₂Te₅, the best-measured film, while one laboratory's films and two Te-rich glasses mostly read high. It followed the changes among bulk Ge–Ga–Se glasses, but among like tellurides it did worse than assuming none. Other temperatures are unchecked, and many such glasses soften or crystallise below 600 K.", "at_300_k_w_per_m_k": 0.125, "along_x_y_and_z_at_300_k_w_per_m_k": [0.135, 0.125, 0.115], "by_temperature_w_per_m_k": {"100 K": 0.109, "150 K": 0.117, "200 K": 0.121, "250 K": 0.124, "300 K": 0.125, "400 K": 0.127, "500 K": 0.128, "600 K": 0.128}}, "dielectric_response": {"method": "Perturbation theory in r²SCAN+rVV10 by our DFT code, on one shifted k-point, with the ions' part from the harmonic modes at Γ. One soft mode can dominate that part in a cell.", "known_error": "These weren't checked against measurements, and defect levels in a quenched cell's gap can inflate them. In 99 chalcogenide cells the electronic constant was a median 6% above that of a method in VASP, and the static one 9%. In this cell, the program warned that the k-points may be too few for this response.", "electronic_dielectric_constant": 9.82, "static_dielectric_constant": 12.6, "mean_born_charges_e": {"Si": 1.07, "Te": -0.88}}, "run_times": ["r²SCAN+rVV10 relaxation, perturbation theory with a field and Allen–Feldman sums in our DFT code (100 atoms): 852 s on 16 vCPUs (AMD EPYC)."]}